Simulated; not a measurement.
{"formula": "ZrCoNiAl", "space_group": "F-43m", "property": "magnetocrystalline anisotropy and orbital moments", "method": {"name": "r²SCAN with spin–orbit coupling, by second variation with a local stand-in for r²SCAN's exchange–correlation kernel in the spins' response", "program": "dft", "known_error": "We haven't tested its orbital moments against measurements."}, "notes": ["Orbital moments are means over a site's atoms, within atomic spheres, in second variation, and positive where parallel to the atom's spin.", "The finest k-mesh has 729 points, with 44 empty bands and a smearing of 0.1 eV.", "The remaining notes are on the crystal's structure and ground state.", "r²SCAN puts the magnetic metals Cr, Fe and Co too low in energy beside many of their compounds, so one that has been made can seem unstable, most of all where that element is among its competing phases.", "r²SCAN can give a metal moments that are too large, or that the real one lacks, and can choose the wrong order."], "values": {"anisotropy_constant_MJ_per_m3": null, "spin_magnetisation_T": 0.41, "orbital_moments_μB": {"spins along a": {"Zr": -0.005, "Co": 0.044, "Ni": 0.033}}}, "structure": {"cell": {"a": 6.103}, "sites": [["Zr", "4a", 0, 0, 0], ["Co", "4c", 0.25, 0.25, 0.25], ["Ni", "4d", 0.75, 0.75, 0.75], ["Al", "4b", 0.5, 0.5, 0.5]], "relaxed_in": "r²SCAN", "starting_structure": "a calculated one from the Open Quantum Materials Database"}, "ground_state": {"method": "r²SCAN", "program": "dft", "energy_above_hull_meV_per_atom": 1, "magnetic_order": "ferromagnetic"}, "notes_on_the_results": {"notes": ["Spin–orbit coupling is added to the collinear state by second variation. In r²SCAN the spin moments within atomic spheres are Co 1.47, Ni 0.65 μB.", "The crystal and its order are cubic, so to second order in the coupling no direction is favoured. The fourth-order constant that is left isn't calculated. In a metal it is usually some hundredths of a MJ/m³, but can be much more where an atom has a large orbital moment."]}, "run_times": {"this_property": ["r²SCAN single point with force-theorem magnetic anisotropy (4 atoms, 9×9×9 k-mesh, spin-polarised): 25 s on 4 vCPUs (AMD EPYC)."]}}